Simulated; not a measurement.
{"formula": "FeCr2S4", "space_group": "Fd-3m", "property": "relaxed structure and ground state", "method": {"name": "vdW-DF3-opt2", "program": "VASP 6.6.1", "in_general": "The crystal is relaxed with density functional theory in VASP, a plane-wave PAW code, using vdW-DF3-opt2, a nonlocal van der Waals functional, with spin. DFT starts from a learned potential's guess (PET-MAD or PET-OMat) where that lies near the starting structure, and from the starting structure too where the guess goes far. A few collinear magnetic orders are tried wherever a moment survives, and the relaxation keeps the starting symmetry unless such an order lowers it. All this is at 0 K, for perfectly ordered crystals, without zero-point energy, spin–orbit coupling or a Hubbard U. VASP gives the energies, forces and stresses, and our own optimiser moves the atoms and the cell, with the stress corrected for the finite cutoff.", "caveats": ["This functional's exchange is a GGA's, which makes a magnetic insulator's gap far too narrow, or closes it. In our test rev-vdW-DF2 gave NiCl₂ 1.0 eV, where HSE06 gave 4.2.", "The ground state's runs didn't search the filling of the open d or f shell, so a state of lower energy, perhaps with a gap, may have been missed."]}, "notes": ["This functional's exchange is a GGA's, which makes a magnetic insulator's gap far too narrow, or closes it. In our test rev-vdW-DF2 gave NiCl₂ 1.0 eV, where HSE06 gave 4.2."], "values": {"volume_Å3_per_atom": 16.82, "density_g_per_cm3": 4.06, "formation_energy_eV_per_atom": -0.676, "band_gap_eV": 0.0, "magnetic_order": "ferrimagnetic", "net_spin_moment_μB_per_formula_unit": 2.01, "largest_atomic_spin_moment_μB": 2.81}, "structure": {"origin_choice": 2, "cell": {"a": 9.802}, "sites": [["Fe", "8a", 0.125, 0.125, 0.125], ["Cr", "16d", 0.5, 0.5, 0.5], ["S", "32e", 0.2573, 0.2573, 0.2573]], "relaxed_in": "vdW-DF3-opt2", "starting_structure": "a measured one from the Crystallography Open Database", "before_relaxation": {"space_group": "Fd-3m", "origin_choice": 2, "cell": {"a": 9.998}, "sites": [["Fe", "8a", 0.125, 0.125, 0.125], ["Cr", "16d", 0.5, 0.5, 0.5], ["S", "32e", 0.258, 0.258, 0.258]]}}, "measured": ["Measured at an unlisted temperature: a = 9.998 Å (Riedel et al., Journal of Solid State Chemistry, 1981; COD 9012149). The relaxed volume is 5.8% smaller. In the measured cell, the relaxed fractional coordinates put every atom within 0.02 Å of its measured place."], "notes_on_the_results": {"notes": ["Relaxed FeCr₂S₄: space group Fd-3m, 14 atoms in the primitive cell, 16.82 Å³ per atom, 4.06 g/cm³", "Neighbours: Fe has 4 S at 2.25 Å [FeS₄ tetrahedron]. Cr has 6 S at 2.38 Å [CrS₆ octahedron, angles 87 to 93°]. S has 1 Fe at 2.25 Å and 3 Cr at 2.38 Å. The shortest Cr–Cr distance is 3.47 Å.", "Formation energy: −0.676 eV per atom, from ferromagnetic bcc Fe (space group Im-3m), antiferromagnetic bcc Cr (space group Im-3m) and orthorhombic S₈ (space group Fddd).", "Magnetism: ferrimagnetic, with a net moment of 2.01 μB per formula unit (μ₀M = 0.199 T). Spins are parallel out to 3.47 Å, and opposed in all of the Cr–Fe pairs at 4.06 Å and in none of the Fe–Fe pairs at 4.24 Å. The moments within atomic spheres, whose radii are about 0.4 of each atom's shortest bond and so grow with it, are Fe −2.81, Cr 2.49, S −0.10 μB.", "This is the lowest state found from 18 collinear starts. On the structure relaxed from parallel spins, rougher runs with fewer k-points give the states these energies in meV per Fe or Cr atom, by the share of pairs that are opposed: this order (none of Cr–Cr at 3.50 Å and all of Cr–Fe at 4.10 Å), −163; half of Cr–Cr at 3.50 Å and 3/4 of Cr–Fe at 4.10 Å, −124; none of Cr–Cr at 3.50 Å and half of Cr–Fe at 4.10 Å, −110; parallel, 0. With each relaxed and with the full k-points, this state lies 170 meV per Fe or Cr atom below parallel spins. The list leaves out further states, from −103 up.", "The Fe ions lie on a symmetry axis with their d level partly filled. Uniform strains that split it led to no clearly lower state, but no run started from a Jahn–Teller distortion that alternates from ion to ion. So vdW-DF3-opt2 could have missed a gap that needs such a distortion, or an order of the orbitals or charges.", "Band gap (vdW-DF3-opt2): none, so it is a metal. The density of states at the Fermi level, averaged over about 0.1 eV, is 0.51 per eV per atom. Its spin polarisation is 95%, in favour of the majority spin."]}, "run_times": {"this_calculation": ["VASP, vdW-DF3-opt2 single point, 22 runs (14 atoms): from 52 s (5×5×5 k-mesh, light settings) to 5.0 min (4×4×4 k-mesh, spin-polarised, light settings) on 16 vCPUs, summing to 63 min.", "VASP, vdW-DF3-opt2 single point (28 atoms, 64 k-points, spin-polarised, light settings): 8.1 min on 32 vCPUs (AMD EPYC).", "The learned potential PET-OMat, finite-difference Hessian to precondition DFT's relaxation, 2 runs (14 atoms): 8 to 10 s each on 4 vCPUs (AMD EPYC).", "VASP, vdW-DF3-opt2 relaxation, 2 runs (14 atoms, 5×5×5 k-mesh, spin-polarised): 7.1 min (4 steps) and 11 min (3 steps) on 16 vCPUs.", "VASP, vdW-DF3-opt2 single point with band energies (14 atoms, 6×6×6 k-mesh, bands at 29 k-points, spin-polarised): 6.3 min on 16 vCPUs (AMD EPYC).", "Together these used 28 vCPU-hours."]}}